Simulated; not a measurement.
{"formula": "LiTh2Si2", "space_group": "P4/mbm", "property": "Bader charges", "method": {"name": "r²SCAN, with Bader's analysis of the density", "program": "our DFT code", "known_error": "In our tests on over 100 crystals, our DFT code's and VASP's mean charges of an element differed by 0.01 e in the median, and by about 0.3 e at most, in perchlorates, where our DFT code's match a calculation with all the electrons."}, "notes": ["A Bader charge is not an oxidation state: in a salt it's usually smaller, and in an alloy it also counts how the atoms share the space.", "Our own script averages the atoms' charges, and gives any maximum of the density on a bond between two like atoms of a non-metal or metalloid to those atoms.", "Electrons between the atoms, as in an electride, count as an atom's unless the density has a maximum there.", "The values leave out spin–orbit coupling."], "structure": {"cell": {"a": 7.381, "c": 4.304}, "sites": [["Li", "2a", 0, 0, 0], ["Th", "4h", 0.1814, 0.6814, 0.5], ["Si", "4g", 0.3854, 0.8854, 0]], "relaxed_in": "r²SCAN", "starting_structure": "a calculated one from the Open Quantum Materials Database"}, "values": {"mean_charges_e": {"Li": 0.85, "Th": 1.16, "Si": -1.59}, "mean_basin_volumes_Å3": {"Li": 3.9, "Th": 29.2, "Si": 27.5}}, "ground_state": {"method": "r²SCAN", "program": "our DFT code", "energy_above_hull_meV_per_atom": 0, "magnetic_order": "none"}, "run_times": {"this_property": ["Our DFT code, r²SCAN single point with Bader charges (10 atoms, 384 k-points): 26 s on 4 vCPUs (Intel Xeon)."]}}